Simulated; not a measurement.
{"property": "capture of carriers at a defect's level", "host": "bixbyite Y₂O₃", "formula": "Y2O3", "space_group": "Ia-3", "defect": "Sn on a site of Y", "symbol": "Sn_Y", "level": "(0/-1)", "lies_on": "site 1 of Y's 2 kinds (6 O at a mean 2.28 Å in the crystal)", "series": ["Capture at the levels of Sn_Y in bixbyite Y₂O₃", "Capture at the (0/-1) level of Sn_Y in bixbyite Y₂O₃, alone and with a neighbouring defect", "Capture at the (0/-1) level of defects on a site of Y in bixbyite Y₂O₃", "Capture at the (0/-1) level of Sn on a cation's site, in several hosts"], "method": "Every value is calculated by DFT, and not measured, in our plane-wave PAW DFT code. Each is under its method's name: the screened hybrid HSE06; DD-r²SCAN, which is r²SCAN with a share of 1/ε∞ = 0.267 of unscreened exact exchange; the middle-range hybrid HISS; or plain r²SCAN, whose gap is too narrow. The cell has 160 sites, on r²SCAN's lattice, with one mean-value k-point and smooth cutoffs centred on 510 eV (HSE06 and HISS) and 540 eV (DD-r²SCAN and r²SCAN). Each charge's start came from a search of many sites, shapes and spins in r²SCAN and HSE06. HSE06 relaxed those starts. To find two states that a downhill path joins, one charge's structure is then given the other charge and relaxed. Each method relaxed both states at those spins, and followed each along the line through the minima, with closed shells kept unpolarised. Lower electronic states were searched for at both minima's structures, and not at the other points. The points take a looser SCF tolerance than the default, which moved a test's energy by under 0.2 meV. Where the carrier leaves its orbital on the defect, the difference of the two curves is extended as a straight line. Levels have Kumagai and Oba's correction (Phys. Rev. B 89, 195205), and count from that method's own band edges. The ions beyond the cell are added, as a second vibration that a point charge displaces, to the relaxation energies, Huang–Rhys factors, light, barriers and cross-sections. Cross-sections follow Alkauskas, Yan and Van de Walle (Phys. Rev. B 90, 075202), on each method's anharmonic curves. All take HSE06's electron–phonon coupling with the bands within 26 meV of the edge, uncorrected for the cell's charge, and a point charge's Sommerfeld factor at HSE06's harmonic mean mass. That analysis is by our own code. There is no spin–orbit coupling, dispersion term, vibrational entropy or narrowing of the gap by vibrations.", "lab_check": {"result": "This kind missed most of the marks that were set before it was compared with measurements. Only its levels passed. The figures are HSE06's, mostly for Si, Ge and GaN, and no gate oxide or silicon nitride was checked.", "levels": "Passed in HSE06 and DD-r²SCAN, and missed in the other two. 55 of 57 were found, and missed by 0.13 eV on average (10% of the gap), and by up to 0.67. DD-r²SCAN's missed by 0.13, HISS's by 0.18 and r²SCAN's by 0.28. Differences within a host missed by 0.14 eV, which is 90% of their mean size, though those over 0.2 eV had the right sign in 93% of pairs. The only three in oxides (Ga₂O₃ and ZnO) were all about 0.4 eV too shallow (34 to 71% of their depth). HSE06's gaps of GaN and AlN are 8% too narrow, and the other hybrids' 5 to 16% too wide. Oxides' gaps may be further off.", "relaxation_energies": "Missed. 20 were too large by 0.17 eV on average (53% of the measured mean), as an offset and not a factor, and the other hybrids' were larger still. In GaN about 0.07 eV of that comes from how the measured ones are defined. Changes within a host were good to 28%, and those over 0.1 eV had the right sign in 96% of pairs. Ten phonon energies were 37% too low, largely as they leave out the ions beyond the cell.", "light": "Missed. All 16 energies were too low, by 0.45 eV on average (17%; DD-r²SCAN's missed by 12% and HISS's by 11%) and by up to 1.3 in ZnO, though changes over 0.2 eV within a host all had the right sign. Ten widths in GaN were within 11% on average, but their order was unreliable.", "cross_sections": "Missed badly. 30 of 44 got a value. The 16 that release under three times their relaxation energy were off by a median factor of 10, and by up to 10⁵. The other 14 were off by a median factor of about 6,000, and by up to 10¹⁰ or more, nearly all too low, as were all 7 at attractive centres.", "barriers": "Missed. The cross-sections' own had a value for only 11, which missed by 0.02 eV on average, or as much as their size. Of the 16 classical barriers on the curves, 8 were under 0.1 eV, and the rest were 0.12 to 2.3 eV. So a high barrier or a small cross-section here doesn't show that the real capture is slow."}, "known_error": "A random sample, of 69 levels of 25 defects, was repeated in HSE06 in a cell about twice as large, at one k-point. In gaps over 2 eV the levels moved by 0.3% of the gap on average, the relaxation energies by 1.5% of their mean and the barriers by 5% of theirs. In narrower gaps those were 1.3%, 7% and 27%, the last mostly in a few cases. Cross-sections typically moved under twofold, but at worst by over 10⁵ (in Ge). By the later, fuller set of those repeats, about one in nine distances between the minima, and one in seven Huang–Rhys factors, moved by 10% or more. Searching 26 crossings in all coordinates changed their barriers by about 20% of their mean, and lowered 5 by over 0.1 eV. In a small cell, VASP's HSE06 repeated 172 sums of the two relaxation energies to 0.3% of their mean in the wider gaps, and to 0.5% in the narrower. In one more it ended in another electronic state, and was 55% higher. A barrier that rests on an extended curve is rough. Searching 47 defects again, with three times the random moves, found a state that was over 0.1 eV lower at 5 of their 154 stable charges (3%), all in oxides.", "definitions": "Q is the mass-weighted distance along the straight line from the higher charge's minimum (x = 0) to the lower's (x = 1). A charge's relaxation energy is its energy at the other's structure above its own minimum. Its phonon energy is from the cell's curvature along Q about that minimum, and its Huang–Rhys factor counts the phonons in its relaxation. A barrier on the curves is the least classical energy at which the two states meet, with the carrier at its band's edge. Tunnelling or a crossing off the line can make a real activation energy far lower, and a repulsive centre's field adds to it. Marcus's is (released − λ)²/4λ, for the mean relaxation energy λ, where the two are within twofold. A capture is inverted if it releases more than the final charge's relaxation energy. Light's energies are vertical ones, between the level and that band's edge. They're given where they lie in the gap and both charges keep the carrier on the defect, and don't show that it glows. A width is at half height, for a Gaussian. It takes one vibration along the line for all those in the cell, and so is narrower than they would give wherever soft and stiff ones both take part. A cross-section is for direct capture by many phonons alone, into one final structure, and is the coefficient over √(3kT/m), with the density-of-states mass. It leaves out capture through excited or hydrogen-like states, other vibrations, Auger capture and light, so a real one can be far larger. The carrier is taken to be in its band, though many oxides trap holes by themselves. A host's atom between the sites, with an empty site beside it, has sometimes just swung aside by about 1 Å, with its bonds whole. A small v is a vacancy.", "notes_with_values_in_HSE06_unless_they_name_another_method": ["In this host HSE06 traps a hole with no defect, about 0.13 eV from its band's edge. So a defect binds one only by as much as its level is deeper than that.", "Some of these results are doubtful; see the notes after them."], "band_gap_eV": {"HSE06": 5.66, "DD-r²SCAN": 6.82, "HISS": 6.42, "r²SCAN": 4.67}, "level_above_valence_band_eV": {"HSE06": 3.52, "DD-r²SCAN": 4.34, "HISS": 4.19, "r²SCAN": 2.87}, "distance_between_the_minima_u½Å": {"HSE06": 2.88, "DD-r²SCAN": 2.75, "HISS": 2.74, "r²SCAN": 3.27}, "longest_move_of_an_atom_Å": {"HSE06": 0.32, "DD-r²SCAN": 0.3, "HISS": 0.29, "r²SCAN": 0.36}, "part_of_each_relaxation_energy_from_ions_beyond_the_cell_eV": 0.29, "states": [{"charge": 0, "net_spin_μB": 1, "structure_in_HSE06": "One Sn lies on a 6-fold site of Y, with 6 O at 2.27 to 2.28 Å.", "relaxation_energy_eV": {"HSE06": 1.39, "DD-r²SCAN": 1.49, "HISS": 1.54, "r²SCAN": 1.32}, "phonon_energy_meV": {"HSE06": 34, "DD-r²SCAN": 38, "HISS": 39, "r²SCAN": 28}, "Huang_Rhys_factor": {"HSE06": 36.0, "DD-r²SCAN": 36.0, "HISS": 36.0, "r²SCAN": 41.0}}, {"charge": -1, "net_spin_μB": 0, "structure_in_HSE06": "One Sn lies on a 6-fold site of Y, with 6 O at 2.37 to 2.55 Å.", "relaxation_energy_eV": {"HSE06": 1.37, "DD-r²SCAN": 1.46, "HISS": 1.5, "r²SCAN": 1.28}, "phonon_energy_meV": {"HSE06": 33, "DD-r²SCAN": 35, "HISS": 36, "r²SCAN": 29}, "Huang_Rhys_factor": {"HSE06": 36.0, "DD-r²SCAN": 37.0, "HISS": 37.0, "r²SCAN": 38.0}}], "electron_capture": {"reaction": "Sn_Y(0) + e⁻ → Sn_Y(-1)", "centre": "neutral", "energy_released_eV": {"HSE06": 2.14, "DD-r²SCAN": 2.48, "HISS": 2.23, "r²SCAN": 1.8}, "barrier_rests_on_an_extended_curve_in": "DD-r²SCAN", "barrier_on_the_curves_eV": {"r²SCAN": 0.08}, "Marcus's_barrier_eV": {"HSE06": 0.1, "DD-r²SCAN": 0.17, "HISS": 0.08, "r²SCAN": 0.05}, "emitted_light_eV": {"HSE06": 0.76, "DD-r²SCAN": 1.02, "HISS": 0.73, "r²SCAN": 0.52}, "its_width_at_0_K_eV": {"HSE06": 0.53, "DD-r²SCAN": 0.56, "HISS": 0.57}, "absorbed_light_that_frees_the_carrier_eV": {"HSE06": 3.52, "DD-r²SCAN": 3.97, "HISS": 3.77, "r²SCAN": 3.12}, "direct_multiphonon_cross_section_at_300_K_cm²": {"HSE06": 5.6e-15, "DD-r²SCAN": 4e-16, "HISS": 9e-15, "r²SCAN": 4.1e-14}, "its_range_among_the_hybrids_in_decades": 1.4, "in_HSE06": {"coupling_eV_per_u½Å": 0.11, "coupling_taken_at": "Sn_Y(-1)", "Sommerfeld_factor_at_300_K": 1.0, "coefficient_at_300_K_cm³_per_s": 9e-08, "cross_section_cm²": {"150 K": 3.4e-15, "450 K": 9.5e-15}, "its_activation_energy_near_300_K_eV": 0.03}}, "hole_capture": {"reaction": "Sn_Y(-1) + h⁺ → Sn_Y(0)", "centre": "attractive", "energy_released_eV": {"HSE06": 3.52, "DD-r²SCAN": 4.34, "HISS": 4.19, "r²SCAN": 2.87}, "Marcus's_barrier_eV": {"HSE06": 0.83, "DD-r²SCAN": 1.4, "HISS": 1.17, "r²SCAN": 0.48}, "emitted_light_eV": {"HSE06": 2.14, "DD-r²SCAN": 2.85, "HISS": 2.65, "r²SCAN": 1.55}, "its_width_at_0_K_eV": {"HSE06": 0.55, "DD-r²SCAN": 0.57, "HISS": 0.59, "r²SCAN": 0.52}, "absorbed_light_that_frees_the_carrier_eV": {"HSE06": 4.9, "DD-r²SCAN": 5.79, "HISS": 5.69, "r²SCAN": 4.15}, "doubts_on_the_cross_section": "With the coupling at Sn_Y(-1) instead, HSE06 gives under 1e-24 cm². An attractive centre often captures much faster through its hydrogen-like states.", "direct_multiphonon_cross_section_at_300_K_cm²": {"HSE06": 2.2e-23, "DD-r²SCAN": "under 1e-24", "HISS": "under 1e-24", "r²SCAN": 2.7e-19}, "in_HSE06": {"coupling_eV_per_u½Å": 0.014, "coupling_taken_at": "Sn_Y(0)", "Sommerfeld_factor_at_300_K": 20.0, "coefficient_at_300_K_cm³_per_s": 1.5e-16, "cross_section_cm²": {"150 K": "under 1e-24", "450 K": 7e-22}, "its_activation_energy_near_300_K_eV": 0.19}}, "agreement_between_methods": {"the_level_lies": {"in the gap's upper half": "HSE06, DD-r²SCAN, HISS and r²SCAN"}, "the_lower_barrier_on_the_curves_is": {"the electron's": "HSE06, DD-r²SCAN, HISS and r²SCAN"}, "the_electron's_capture_is": {"inverted": "HSE06, DD-r²SCAN, HISS and r²SCAN"}, "the_hole's_capture_is": {"inverted": "HSE06, DD-r²SCAN, HISS and r²SCAN"}, "range_of_λ_among_the_hybrids_as_percent_of_its_mean": 10}, "atoms_in_HSE06": {"orbital_that_takes_the_carrier": "By Löwdin's projections at x = 0.5 and one k-point, which can make like atoms differ, it has 40% on Sn1 (mostly s), 7% on O6 (mostly p), 7% on O5 (mostly p), 7% on O4 (mostly p), 6% on O2 (mostly p) and 6% on O3 (mostly p), and 1% on the half of the atoms that is furthest from the defect.", "bonds_and_near_distances_that_change_most_Å_from_0_to_-1": ["O5–Sn1 2.279 → 2.554", "O4–Sn1 2.279 → 2.552", "O6–Sn1 2.279 → 2.550", "Y3–O5 2.268 → 2.168", "O4–Y2 2.268 → 2.169", "Y1–O6 2.268 → 2.169"], "columns": "atom | place at x = 0, in Å from the defect's middle | move to x = 1, in Å | moments at x = 0 and 1, in μB | Bader charges likewise", "nearest_atoms": ["Sn1 | 0.00 0.00 0.00 | -0.05 -0.05 -0.05 | 0.33 0.00 | 1.97 1.42", "O1 | -1.03 1.49 1.37 | -0.06 0.03 0.01 | 0.07 0.00 | -1.44 -1.46", "O2 | 1.37 -1.03 1.49 | 0.01 -0.06 0.03 | 0.07 0.00 | -1.44 -1.46", "O3 | 1.49 1.37 -1.03 | 0.03 0.01 -0.06 | 0.07 0.00 | -1.44 -1.46", "O4 | 1.04 -1.49 -1.38 | 0.22 -0.19 -0.14 | 0.08 0.00 | -1.45 -1.46", "O5 | -1.49 -1.38 1.04 | -0.19 -0.14 0.22 | 0.08 0.00 | -1.44 -1.46", "O6 | -1.38 1.04 -1.49 | -0.14 0.22 -0.19 | 0.08 0.00 | -1.44 -1.46", "Y1 | 0.00 2.65 -2.30 | 0.01 0.02 -0.03 | 0.01 0.00 | 2.23 2.23", "Y2 | 2.65 -2.30 0.00 | 0.02 -0.03 0.01 | 0.01 0.00 | 2.23 2.23", "Y3 | -2.30 0.00 2.65 | -0.03 0.01 0.02 | 0.01 0.00 | 2.23 2.23"]}, "curves_in_HSE06": {"columns": "x | Q in u½Å | the cell's energy in eV above its own minimum, of Sn_Y(0) | of Sn_Y(-1). Brackets mark a point that the curve leaves out, as one charge's electrons are changing their state there or before it, and a dash one that wasn't obtained.", "points": ["-1.43 | -4.12 | 2.704 | –", "-1.11 | -3.20 | 1.463 | (3.647)", "-0.73 | -2.11 | 0.601 | (2.635)", "-0.35 | -1.01 | 0.137 | 1.805", "0.00 | 0.00 | 0.000 | 1.081", "0.25 | 0.72 | 0.071 | 0.629", "0.50 | 1.44 | 0.284 | 0.283", "0.75 | 2.16 | 0.630 | 0.071", "1.00 | 2.88 | 1.095 | 0.000", "1.35 | 3.89 | 1.916 | 0.133", "1.75 | 5.04 | 3.026 | 0.580", "2.19 | 6.31 | 4.366 | 1.372", "2.69 | 7.73 | (5.839) | 2.568"]}, "host_crystal": {"primitive_cell_Å": ["5.3045 5.3045 5.3045", "5.3045 -5.3045 -5.3045", "-5.3045 5.3045 -5.3045"], "supercell_matrix": [[-1, 1, 0], [0, -1, 1], [1, 2, 1]], "nearest_image_Å": 15, "means_over_directions_in_r²SCAN": {"optical_permittivity": 3.75, "static_permittivity": 12.8, "mean_longitudinal_optical_phonon_meV": 74}, "masses_of_one_band_and_valley_in_HSE06": {"electron": {"density_of_states": 0.52, "harmonic_mean": 0.52}, "hole": {"density_of_states": 2.9, "harmonic_mean": 2.5}}}, "notes_on_the_results": {"notes_with_values_in_HSE06_unless_they_name_another_method": ["Sn_Y(0) is never the lowest charge (a negative U), by at least 0.47 eV: +1 and -1 are equal at 4.00 eV from the valence band's edge."]}, "run_times": ["HSE06 relaxation and search for lower electronic states in our DFT code, 3 runs (160 atoms): 30 to 39 s each on one H100.", "HSE06 in our DFT code: both charges' relaxations, the points of both curves, and the searches for lower electronic states (160 atoms): 226 s on one H100.", "HSE06 relaxation of the perfect supercell, and band edges in the primitive cell, in our DFT code (160 atoms): 20 s on one H200.", "HSE06 electron–phonon couplings with the band edges in our DFT code (160 atoms): 295 s on one H100.", "DD-r²SCAN in our DFT code: both charges' relaxations, the points of both curves, and the searches for lower electronic states (160 atoms): 329 s on one H100.", "DD-r²SCAN relaxation of the perfect supercell, and band edges in the primitive cell, in our DFT code (160 atoms): 20 s on one H200.", "HISS in our DFT code: both charges' relaxations, the points of both curves, and the searches for lower electronic states (160 atoms): 272 s on one H100.", "HISS relaxation of the perfect supercell, and band edges in the primitive cell, in our DFT code (160 atoms): 37 s on one H200.", "r²SCAN in our DFT code: both charges' relaxations, the points of both curves, and the searches for lower electronic states (160 atoms): 1,278 s on 32 vCPUs (AMD EPYC 9755).", "r²SCAN relaxation of the perfect supercell, and band edges in the primitive cell, in our DFT code (160 atoms): 18 s on 32 vCPUs (AMD EPYC)."]}